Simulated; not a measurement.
{"formula": "CuSeO4", "space_group": "P-1", "property": "band gap and magnetic moments under pressure", "method": {"name": "r²SCAN, from cells of slightly less and more volume with the shape and atoms relaxed, at 0 K", "program": "dft", "known_error": "In our tests of r²SCAN on nine mostly stiff crystals without moments, the gap's dE/d ln V was on average 1.0 eV from the measured one and its dE/dP 7 meV per GPa, though a soft crystal's error per GPa can be many times that, and those tests say nothing of a magnet's slopes."}, "notes": ["The remaining notes are on the crystal's structure and ground state.", "r²SCAN binds monovalent Cu in oxides too weakly against divalent Cu and the metal, by about 0.1 eV for each Cu atom in our test against measurement. So it makes Cu₂O unstable against CuO and Cu, though the real one is stable.", "r²SCAN can choose the wrong magnetic order, or give one to a crystal that really has none."], "caution": "Some of these results are doubtful; see the notes after them.", "values": {"gap_slope_with_pressure_meV_per_GPa": null, "gap_slope_with_log_volume_eV": null, "least_direct_gap_slope_with_log_volume_eV": null, "log_moment_slope_with_log_volume": 0.0, "hydrostatic_bulk_modulus_GPa": 21.3}, "structure": {"cell": {"a": 4.811, "b": 5.054, "c": 7.411, "alpha": 70.84, "beta": 85.52, "gamma": 76.93}, "sites": [["Cu", "1a", 0, 0, 0], ["Cu", "1f", 0.5, 0, 0.5], ["Se", "2i", 0.0779, 0.6103, 0.7302], ["O", "2i", 0.1706, 0.2562, 0.7852], ["O", "2i", 0.1859, 0.6977, 0.9051], ["O", "2i", 0.2422, 0.7456, 0.5282], ["O", "2i", 0.2711, 0.2866, 0.295]], "relaxed_in": "r²SCAN", "starting_structure": "a calculated one from the Alexandria database"}, "ground_state": {"method": "r²SCAN", "program": "dft", "energy_above_hull_meV_per_atom": 21, "band_gap_eV": 1.72, "magnetic_order": "antiferromagnetic"}, "notes_on_the_results": {"notes": ["With 2% less and more volume (steps of 0.02 in ln V), and the shape and atoms relaxed, in the same magnetic order, the pressure changes by +0.47 and −0.38 GPa, which is a bulk modulus of 21.3 GPa. Each 1% of volume changes a by 0.16%, b by 0.00% and c by 0.67%, and the angles too.", "The r²SCAN gap changes by −10 meV when squeezed and by +1 meV when stretched. Those make no single slope. The squeezed side alone gives a dE/d ln V of 0.49 eV and the stretched side 0.03, and neither counts as a result.", "The least direct gap changes by −8 meV when squeezed and by −5 meV when stretched. Those make no single slope. The squeezed side alone gives a dE/d ln V of 0.41 eV and the stretched side −0.26, and neither counts as a result.", "The integral of the spin density's size, which is 0.17 μB per atom, changes by −0.02% when squeezed and by 0.00% when stretched, so d ln m/d ln V is 0.00.", "The remaining notes are on the crystal's structure and ground state.", "The crystal lies 21 meV per atom above another structure of this formula, one from the Materials Project in space group Pnma.", "Without a U, the gap in r²SCAN of a compound with moments on an open d shell can be several times too narrow."]}, "run_times": {"this_property": ["r²SCAN relaxation in a fixed cell, 11 runs (24 atoms, 135 k-points, spin-polarised): from 24 s (2 steps) to 2.8 min (5 steps) on 16 vCPUs, summing to 11 min.", "r²SCAN single point with band energies, 3 runs (24 atoms, 135 k-points, bands at 85 k-points, spin-polarised): 35 to 54 s each on 16 vCPUs, summing to 2.1 min.", "Together these used 3.4 vCPU-hours."]}}